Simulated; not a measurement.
{"formula": "Na3Ag2Br5", "space_group": "I4/mmm", "property": "relaxed structure and formation energy", "method": {"name": "r²SCAN+rVV10", "program": "dft"}, "notes": ["A learned potential took the relaxation's first steps, and DFT finished it. No distortion of lower symmetry was looked for, except any that an order of spins or orbitals brings, so the crystal may be unstable against one.", "The hull is built from a list of measured and predicted phases of these elements, in the same method. Most of those were relaxed by a learned potential and then loosely by DFT, which in a few left the potential's cell as it was.", "In our tests the cohesive energies of 22 transition metals missed by 0.4 eV per atom on average, and a compound carries its elements' errors in proportion.", "A label such as Na1 counts that element's sites, in the structure's order.", "The formation energy is relative to bcc Na, fcc Ag and solid Br₂.", "Our list of phases has no other structure of this formula, so none was compared.", "r²SCAN+rVV10 puts Cu's and Ag's filled d levels too high, so such a compound's gap is typically 1 to 2 eV too narrow, and can close."], "values": {"formation_energy_eV_per_atom": -1.247, "energy_above_hull_meV_per_atom": 8, "cohesive_energy_eV_per_atom": 2.96, "band_gap_eV": 1.94, "gap_is_direct": false, "least_direct_gap_eV": 3.23, "density_g_per_cm3": 4.61, "volume_Å3_per_atom": 24.63, "magnetic_order": "none", "dimensions_of_bonding": 3, "is_polar": false, "nearest_neighbours_Å": {"Ag–Br": 2.88, "Na–Br": 2.9}, "neighbours": {"Na1": "6 Br (2 at 2.90 and 4 at 2.91 Å) [NaBr₆ octahedron]", "Na2": "6 Br (1 at 2.90, 4 at 2.91 and 1 at 2.97 Å) [NaBr₆ octahedron]", "Ag": "6 Br (1 at 2.88, 1 at 2.90 and 4 at 2.91 Å) [AgBr₆ octahedron]", "Br1": "2 Ag at 2.88 Å and 4 Na at 2.91 Å", "Br2": "2 Na at 2.90 Å and 4 Ag at 2.91 Å", "Br3": "1 Ag at 2.90 Å and 5 Na (4 at 2.91 and 1 at 2.97 Å)"}, "lowest_mixture_of_other_formulas": [{"formula": "NaBr", "space_group": "Fm-3m", "share_of_atoms": 0.6, "formation_energy_eV_per_atom": -1.8, "structure_is_from": "the Materials Project"}, {"formula": "AgBr", "space_group": "Fm-3m", "share_of_atoms": 0.4, "formation_energy_eV_per_atom": -0.436, "structure_is_from": "the Materials Project"}], "energy_above_that_mixture_meV_per_atom": 8}, "structure": {"cell": {"a": 4.114, "c": 29.094}, "sites": [["Na", "2a", 0, 0, 0], ["Na", "4e", 0, 0, 0.1992], ["Ag", "4e", 0, 0, 0.4009], ["Br", "2b", 0, 0, 0.5], ["Br", "4e", 0, 0, 0.0995], ["Br", "4e", 0, 0, 0.3013]], "relaxed_in": "r²SCAN+rVV10", "before_relaxation": {"source": "a calculated one, made by putting other elements into a structure from the Materials Project or the Crystallography Open Database and relaxing it with the learned potential PET-OMat", "space_group": "I4/mmm", "cell": {"a": 4.205, "c": 29.675}, "sites": [["Na", "2a", 0, 0, 0], ["Na", "4e", 0, 0, 0.1987], ["Ag", "4e", 0, 0, 0.4012], ["Br", "2b", 0, 0, 0.5], ["Br", "4e", 0, 0, 0.0992], ["Br", "4e", 0, 0, 0.3017]]}}, "notes_on_the_results": {"notes": ["Through its 6 Br, Na1 shares edges with 4 Na and 8 Ag, and corners with 6 Na (Na–Br–Na 180°). Through its 6 Br, Na2 shares edges with 8 Na and 4 Ag, and corners with 5 Na (Na–Br–Na 179 to 180°) and 1 Ag. Through its 6 Br, Ag shares edges with 8 Na and 4 Ag, and corners with 1 Na and 5 Ag (Ag–Br–Ag 180°).", "No moments survive from a start with parallel spins.", "The band gap is indirect, from the zone-boundary point k = (0.5, 0, 0.5) to Γ. The least direct gap lies at a point near k = (0.07, 0.07, 0). Here k is in the reciprocal axes of the conventional cell."], "on_the_method": {"known_error": "On compounds with a large volume per atom in our tests, it missed measured formation enthalpies by 0.06 eV per atom and volumes by 1.7% on average. Its competing phases and elements may have used any of our builds. Put on one zero, their energies agreed within 0.13 meV per atom in nine of ten, but about one magnetic run in fifty ended in another state."}}, "run_times": {"relaxation_and_ground_state": ["The learned potential PET-MAD, first guess at the structure, which DFT may not use (10 atoms): 13 s on 4 vCPUs (AMD EPYC).", "r²SCAN+rVV10 single point, 2 runs (10 atoms): 12 s (243 k-points) and 13 s (49 k-points, spin-polarised) on 4 vCPUs (Intel Xeon).", "r²SCAN+rVV10 relaxation (10 atoms, 49 k-points, 4 steps): 12 s on 4 vCPUs (Intel Xeon).", "r²SCAN+rVV10 single point with band energies, 2 runs (10 atoms, 49 k-points): 10 s (bands at 15 k-points) and 15 s (bands at 34 k-points) on 4 vCPUs (Intel Xeon).", "Together these used 5.0 vCPU-minutes."]}}